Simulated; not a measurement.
{"formula": "NiAu2ScO6", "space_group": "C2/c", "property": "Mössbauer parameters", "of": {"nucleus": "197Au"}, "method": {"name": "r²SCAN", "program": "dft", "known_error": "Those of linear gold(I) were 11 to 38% too small, and those of square-planar gold(III) up to 1.9 mm/s off, most of all where the measured one is near zero. These runs use the DFT code's usual PAW data, as the ground state did."}, "notes": ["The hyperfine field rests on the calculated magnetic order, leaves out its orbital and dipolar parts, which can be as large, and isn't given as a value. It has hardly been tested at this nucleus, and may be several times off.", "Spin–orbit coupling is left out, which can move the gradients at and beside Au. In our tests it moved some heavy elements' by next to nothing, and Bi's in Bi₂Se₃ by over half.", "The gradients are those of the magnetic state, whose order, uneven filling of the orbitals or slight distortion can give a site a gradient or an asymmetry that the structure's symmetry forbids.", "The remaining notes are on the crystal's structure and ground state.", "r²SCAN+U can choose the wrong magnetic order, or give one to a crystal that really has none."], "caution": "The crystal's structure or ground state is in some doubt; see the notes after the results.", "values": {"sites": {"Au": {"isomer_shift_mm_per_s": null, "quadrupole_splitting_mm_per_s": -1.26, "Vzz_1e21_V_per_m2": -11.2, "asymmetry": 0.63, "Vzz_axis": "at 19° to its shortest bond (to O)", "contact_hyperfine_field_T": null}}}, "structure": {"cell": {"a": 12.358, "b": 7.378, "c": 5.764, "beta": 108.94}, "sites": [["Ni", "4e", 0, 0.2082, 0.25], ["Au", "8f", 0.2457, 0.1405, 0.7379], ["Sc", "4e", 0, 0.6268, 0.25], ["O", "8f", 0.0807, 0.1924, 0.5984], ["O", "8f", 0.0878, 0.4105, 0.1395], ["O", "8f", 0.1884, 0.111, 0.2136]], "relaxed_in": "r²SCAN+U (U = 2.4 eV on Ni)", "starting_structure": "a calculated one from the Alexandria database"}, "ground_state": {"method": "r²SCAN+U", "program": "dft", "energy_above_hull_meV_per_atom": 161, "magnetic_order": "ferromagnetic"}, "notes_on_the_results": {"notes": ["The parameters are for atoms at rest. Velocities are for the γ ray of 77.3 keV. They are calculated without the U, on the structure and in the magnetic order that r²SCAN+U gave. The splitting has the sign of eQVzz, for the ground level's tabulated quadrupole moment Q of +547 mb (Stone, IAEA, INDC(NDS)-0833, 2021).", "At Au the isomer shift comes out as +1.36 mm/s.", "At Au the calculation gives a contact hyperfine field of +9.3 T, counted as positive along the crystal's net spin moment.", "By Löwdin's projections in the DFT code, Au's d orbitals hold 8.93 electrons, and dxy + dx²−y² − (dxz + dyz)/2 − dz² is +0.38, with z along the axis of Vzz. These counts move charge from anions to cations, so they compare only between sites with like neighbours, and to about 0.03 electron. A positive imbalance makes Vzz more positive, but uneven p orbitals, which aren't counted, often outweigh it.", "The isomer shift is against a source in Pt, from the density at the nucleus by a straight line that is fitted to the measured shifts of 12 sites. It misses those by nearly a fifth of their range, so the shift isn't given as a value.", "The remaining notes are on the crystal's structure and ground state.", "The electrons with a U may settle in several states, and this is the lowest that a search found in this cell.", "The crystal comes out as a metal with its U, which suits insulators: a U favours moments, and an order of charges or orbitals that would open a gap can be missed."]}, "run_times": {"this_property": ["r²SCAN single point with electric field gradients (20 atoms, 825 k-points, spin-polarised): 8.8 min on 16 vCPUs (Intel Xeon).", "r²SCAN single point with electric field gradients on a coarser k-mesh as a check (20 atoms, 432 k-points, spin-polarised): 2.6 min on 16 vCPUs (Intel Xeon).", "r²SCAN single point (20 atoms, 36 k-points, spin-polarised): 47 s on 4 vCPUs (AMD EPYC).", "r²SCAN single point, 2 runs (20 atoms, 432 k-points, spin-polarised): 78 to 96 s each on 16 vCPUs (AMD EPYC).", "Together these used 3.9 vCPU-hours."]}}